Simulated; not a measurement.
{"formula": "Ca3Mg4In4", "space_group": "Immm", "property": "optical response and colour of a metal", "method": {"name": "r²SCAN", "program": "dft", "known_error": "In our tests on 21 metals, its reflectance near 633 nm missed the measured one by 4 percentage points in the median, but by 19 to 28 in copper, TiN and AuAl₂, and in an earlier test by 38 in VN."}, "notes": ["The spectrum is that of independent particles, without local fields or spin–orbit coupling. The free electrons' damping isn't calculated, but taken as 0.1 eV. The transitions between bands are smeared by 0.1 eV, and their lifetimes, which would smooth peaks and dips, are left out.", "A reflectance is a flat surface's at normal incidence, and the colour is that of its mirror reflection in daylight. They and ε are means over polarisations. The film is free-standing and has that mean ε, and the sunlight is AM1.5G. The sphere is far smaller than the wavelength, and a value for a range is a mean over photon energy.", "The lowest plasmon is taken as the first energy at which ε₁ rises through zero with an ε₂ under 2, or under 5 if that zero is sharp. The strongest peak of energy loss can lie far higher. Over 8 eV ε₁ often grazes zero, so the plasmon can be many eV wide, and another zero could have counted. Its energy hasn't been tested against measurement."], "values": {"unscreened_plasma_energy_of_free_electrons_eV": 3.84, "least_unscreened_plasma_energy_over_polarisations_eV": 3.33, "polarisation_of_plasmon_and_onset": "along a", "lowest_plasmon_eV": 11.43, "interband_onset_eV": null, "reflectance_percent": {"450 nm": 65, "550 nm": 68, "633 nm": 63, "650 nm": 62}, "permittivity_at_633_nm": {"ε1": -6.0, "ε2": 29}, "interband_ε2": {"0.5 eV": 50, "0.75 eV": 40, "1 eV": 24, "1.25 eV": 13, "1.5 eV": 22, "2 eV": 28, "3 eV": 8.8, "5 eV": 4.2}, "plasmonic_quality_−ε1/ε2_at_633_nm": 0.21, "colour_CIELAB": {"L*": 85, "a*": -2, "b*": 2, "C*": 3}, "sunlight_absorbed_by_an_opaque_piece_percent": 37, "daylight_through_a_10_nm_film_percent": 19, "width_of_hyperbolic_range_eV": 0.0, "absorption_of_a_small_sphere_in_water_um2_per_um3": {"400 to 700 nm": 16, "700 to 1350 nm": 6.1}, "mean_interband_ε2_from_800_to_2500_nm": 27}, "structure": {"cell": {"a": 4.682, "b": 8.065, "c": 15.754}, "sites": [["Ca", "2a", 0, 0, 0], ["Ca", "4j", 0.5, 0, 0.3778], ["Mg", "8l", 0, 0.3081, 0.3262], ["In", "4h", 0, 0.1852, 0.5], ["In", "4i", 0, 0, 0.222]], "relaxed_in": "r²SCAN", "starting_structure": "a calculated one from the Alexandria database"}, "ground_state": {"method": "r²SCAN", "program": "dft", "energy_above_hull_meV_per_atom": 19, "magnetic_order": "none"}, "notes_on_the_results": {"notes": ["The free electrons' plasma energy is 3.84 eV (4.6 along a, 3.5 along b and 3.3 along c). The plasmon is given for light polarised along a, where the crystal conducts best. That polarisation's ε₁ first rises through zero at 1.33 eV, but with an ε₂ of 10 that is too damped to count as a plasmon. The lowest zero that is sharp, or has little loss, is the plasmon at 11.43 eV.", "Up to 8 eV, the mean ε₂ of the transitions between bands has a local peak of 30 at 1.8 eV. For light polarised along a, the ε₂ of the transitions between bands is already over 1 at 0.3 eV, the lowest energy that is looked at, so no onset is given. A clear window, in which it stays under 1 just above the plasmon, is looked for only where the plasmon lies under 5 eV.", "At 633 nm, depending on the polarisation, it reflects 58% along a, 68% along b and 63% along c, a contrast of 10 points.", "Between 0.5 and 5 eV, a small sphere of it in water absorbs with its most prominent peak at 1.30 eV, where its cross-section for each volume is 9.5 μm² per μm³ and ε is −2.5 + 10i for the polarisation that absorbs most. By 5 eV that cross-section has risen further, to 130. The sphere's plasmon needs ε₁ near −3.5 and a small ε₂.", "From 1.68 eV to 1.89 eV, ε₁ is negative for one polarisation and positive for another, and that is the widest of several such stretches. But to count as hyperbolic it has to be larger in size than ε₂ in both, and no such range is 0.05 eV wide. Within that stretch it comes nearest at 1.76 eV, where ε is 1.5 + 22i along a, 6.0 + 43i along b and −3.2 + 27i along c."]}, "run_times": {"this_property": ["r²SCAN single point with independent-particle optics (11 atoms, 192 k-points, 97 empty bands): 47 min on 4 vCPUs (AMD EPYC)."]}}